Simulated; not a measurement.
{"formula": "Nb6AlSb", "space_group": "Pm-3", "property": "optical response and colour of a metal", "method": {"name": "r²SCAN", "program": "dft", "known_error": "In our tests on 21 metals, its reflectance near 633 nm missed the measured one by 4 percentage points in the median, but by 19 to 28 in copper, TiN and AuAl₂, and in an earlier test by 38 in VN."}, "notes": ["The spectrum is that of independent particles, without local fields or spin–orbit coupling. The free electrons' damping isn't calculated, but taken as 0.1 eV. The transitions between bands are smeared by 0.1 eV, and their lifetimes, which would smooth peaks and dips, are left out.", "A reflectance is a flat surface's at normal incidence, and the colour is that of its mirror reflection in daylight. They and ε are means over polarisations. The film is free-standing and has that mean ε, and the sunlight is AM1.5G. The sphere is far smaller than the wavelength, and a value for a range is a mean over photon energy.", "These are the figures of the magnetic order that is given, and can change much with that order. The plasma energy and colour can be far off if the moments are false.", "The lowest plasmon is taken as the first energy at which ε₁ rises through zero with an ε₂ under 2, or under 5 if that zero is sharp. The strongest peak of energy loss can lie far higher. Over 8 eV ε₁ often grazes zero, so the plasmon can be many eV wide, and another zero could have counted. Its energy hasn't been tested against measurement."], "caution": "The crystal's structure or ground state is in some doubt; see the notes after the results.", "structure": {"cell": {"a": 5.237}, "sites": [["Nb", "6f", 0.2432, 0, 0.5], ["Al", "1a", 0, 0, 0], ["Sb", "1b", 0.5, 0.5, 0.5]], "relaxed_in": "r²SCAN", "starting_structure": "a calculated one from the Materials Project"}, "values": {"unscreened_plasma_energy_of_free_electrons_eV": 3.21, "lowest_plasmon_eV": 19.21, "interband_onset_eV": null, "reflectance_percent": {"450 nm": 56, "550 nm": 56, "633 nm": 58, "650 nm": 57}, "permittivity_at_633_nm": {"ε1": 2.1, "ε2": 28}, "interband_ε2": {"0.5 eV": 90, "0.75 eV": 60, "1 eV": 42, "1.25 eV": 45, "1.5 eV": 34, "2 eV": 27, "3 eV": 22, "5 eV": 11}, "colour_CIELAB": {"L*": 80, "a*": 2, "b*": 0, "C*": 2}, "sunlight_absorbed_by_an_opaque_piece_percent": 39, "daylight_through_a_10_nm_film_percent": 18, "absorption_of_a_small_sphere_in_water_um2_per_um3": {"400 to 700 nm": 11, "700 to 1350 nm": 4.0}, "mean_interband_ε2_from_800_to_2500_nm": 51}, "ground_state": {"method": "r²SCAN", "program": "dft", "energy_above_hull_meV_per_atom": 27, "magnetic_order": "ferromagnetic", "kind_of_order_is_decided_in_this_method": false}, "notes_on_the_results": {"notes": ["The mean ε₁ first rises through zero at 1.02 eV, but with an ε₂ of 43 that is too damped to count as a plasmon. The lowest zero that is sharp, or has little loss, is the plasmon at 19.21 eV.", "The mean ε₂ of the transitions between bands is already over 1 at 0.3 eV, the lowest energy that is looked at, so no onset is given. A clear window, in which it stays under 1 just above the plasmon, is looked for only where the plasmon lies under 5 eV.", "The absorption of a small sphere of it in water has no strong, clear peak between 0.5 and 5 eV, but rises to 49 μm² per μm³ by 5 eV. The sphere's plasmon needs ε₁ near −3.5 and a small ε₂.", "The remaining notes are on the crystal's structure and ground state.", "The magnetic order is undecided, since the lowest states are too close to rank with confidence. DFT often gives a metal weak moments that the real one lacks, so this one's may not be real."]}, "run_times": {"this_property": ["r²SCAN single point with independent-particle optics (8 atoms, 686 k-points, 122 bands, k·p interpolation between the k-points, spin-polarised): 1.9 min on 4 vCPUs (AMD EPYC)."]}}